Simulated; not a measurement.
{"formula": "KLiCu2Cl4", "space_group": "I222", "property": "Bader charges", "method": {"name": "r²SCAN+rVV10, with Bader's analysis of the density", "program": "our DFT code", "known_error": "In our tests on over 100 crystals, our DFT code's and VASP's mean charges of an element differed by 0.01 e in the median, and by about 0.3 e at most, in perchlorates, where our DFT code's match a calculation with all the electrons."}, "notes": ["A Bader charge is not an oxidation state: in a salt it's usually smaller, and in an alloy it also counts how the atoms share the space.", "Our own script averages the atoms' charges, and gives any maximum of the density on a bond between two like atoms of a non-metal or metalloid to those atoms.", "The remaining notes are on the crystal's structure and ground state.", "r²SCAN binds monovalent Cu in halides too weakly against divalent Cu and the metal, by 0.3 to 0.5 eV for each Cu atom in our tests against measurement. So it makes the real CuCl, CuBr and CuI unstable, and halides with less Cu too stable.", "r²SCAN+rVV10 puts Cu's and Ag's filled d levels too high, so such a compound's gap is typically 1 to 2 eV too narrow, and can close."], "values": {"mean_charges_e": {"K": 0.86, "Li": 0.9, "Cu": 0.56, "Cl": -0.72}, "mean_basin_volumes_Å3": {"K": 20.3, "Li": 3.6, "Cu": 16.3, "Cl": 30.4}}, "structure": {"cell": {"a": 6.387, "b": 7.233, "c": 7.816}, "sites": [["K", "2a", 0, 0, 0], ["Li", "2c", 0, 0, 0.5], ["Cu", "4j", 0, 0.5, 0.1632], ["Cl", "8k", 0.2298, 0.1762, 0.3261]], "relaxed_in": "r²SCAN+rVV10", "starting_structure": "a calculated one from the Alexandria database"}, "ground_state": {"method": "r²SCAN+rVV10", "program": "our DFT code", "energy_above_hull_meV_per_atom": 32, "magnetic_order": "none"}, "run_times": {"this_property": ["Our DFT code, r²SCAN+rVV10 single point with Bader charges (8 atoms, 6×6×6 k-mesh): 44 s on 4 vCPUs (Intel Xeon)."]}}